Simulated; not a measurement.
{"material": "amorphous Zn₀.₇Sc₀.₃O₁.₁₅ on 4H-SiC", "family": "amorphous insulators on GaN and silicon carbide", "design": {"channel": "4H-SiC", "host": "Zn", "guest": "Sc", "share": 0.3, "nitrogen": 0}, "what": "one periodic stack of amorphous Zn₀.₇Sc₀.₃O₁.₁₅ and 4H-SiC(0001), with two interfaces", "formula": "Sc16Zn38C120H24O74Si120", "method": "Quenched from the melt with the learned potential PET-MAD, and partly relaxed in r²SCAN with the channel's inner planes held. The barriers use this stack's line-up, HSE06 edges for the channel, and dielectric-dependent PBE0 edges for the vibrating glass. The channel is two mirrored halves, whose backs are capped with hydrogen and face each other across a gap.", "check_against_measurements": {"summary": "Barriers for holes were compared with 18 photoemission values from three groups, mostly of simple oxides on GaN. A change of insulator within one group's values was 0.63 eV off, against 1.03 eV for predicting no change, but among the metal oxides alone it was hardly better than predicting no change. Barriers for electrons failed the same check (1.6 eV off, no better than no change), and oxynitrides, the interface's own dipole and the other properties are unchecked.", "properties": {"barrier for holes": {"bar": "missed, with an error in a change of 0.63 eV, where 0.5 was allowed and predicting no change gives 1.03", "least_change_taken_as_resolved": "0.65 eV"}}, "failed": {"barrier for electrons": "an error in a change of 1.63 eV, against a bar of 0.50 and 1.60 for predicting no change"}}, "known_limit": "Against 12 measured cases on GaN and SiC, ten of this method's conduction edges were within about 0.8 eV, as often high as low. MgO's was about 3 eV too low, and that of an oxide of Al and Ti 1.5 eV too high. So a change in the barrier for electrons between insulators was no better than predicting none.", "caveats": ["By our own rule, a cell is partly crystallised if its cations' strongest Bragg peak is over half a perfect crystal's. Glassy ones have 0.15 to 0.4 of it, and some lie between.", "The hybrid's gaps of these glasses can miss those of real films by about 2 eV either way. Silica's is 9.9 eV against a measured 8.9 (Afanas'ev and Stesmans, 2000), and MgO's barriers on GaN are 2.3 eV for holes and 0.1 for electrons, against a measured 1.2 and 2.8 (Supardan and colleagues, 2019)."], "quench_ps": 14.7, "partly_crystallised": false, "strongest_bragg_peak_of_the_cations": 0.344, "barriers_ev": {"electrons": -0.804, "holes": 1.664}, "r2scan_gap_at_one_k_point_ev": 1.676, "largest_force_left_ev_angstrom": 0.03, "structure_from_learned_potential": {"lattice_angstrom": [[9.228, 5.328, 0.0], [-9.228, 5.328, 0.0], [0.0, 0.0, 45.887]], "sites_fractional": [["Si", 0.0019, 0.5025, 0.5979], ["Si", 0.1679, 0.8361, 0.5976], ["Si", 0.0028, 0.0045, 0.5975], ["Si", 0.1684, 0.3374, 0.5971], ["Si", 0.334, 0.6701, 0.5967], ["Si", 0.3342, 0.1707, 0.5971], ["Si", 0.5026, 0.5061, 0.5972], ["Si", 0.6675, 0.8383, 0.597], ["Si", 0.5022, 0.0054, 0.5969], ["Si", 0.6681, 0.3392, 0.5969], ["Si", 0.8361, 0.6715, 0.5971], ["Si", 0.8338, 0.1705, 0.5976], ["C", 0.1669, 0.6691, 0.5837], ["C", 0.3342, 0.0031, 0.5838], ["C", 0.1685, 0.171, 0.5834], ["C", 0.3352, 0.5038, 0.5835], ["C", 0.5007, 0.8375, 0.5834], ["C", 0.501, 0.3379, 0.5836], ["C", 0.6691, 0.6713, 0.5835], ["C", 0.8348, 0.0037, 0.5839], ["C", 0.6677, 0.1714, 0.5834], ["C", 0.8359, 0.5041, 0.5839], ["C", 0.0021, 0.8368, 0.5836], ["C", 0.0013, 0.3364, 0.5837], ["Si", 0.1664, 0.6669, 0.5425], ["Si", 0.3332, 0.0003, 0.5425], ["Si", 0.1668, 0.1674, 0.5424], ["Si", 0.3336, 0.5004, 0.5424], ["Si", 0.5, 0.834, 0.5423], ["Si", 0.5, 0.3341, 0.5424], ["Si", 0.6671, 0.6674, 0.5424], ["Si", 0.8336, 0.0007, 0.5427], ["Si", 0.6668, 0.1674, 0.5424], ["Si", 0.8339, 0.5007, 0.5425], ["Si", 0.0003, 0.8338, 0.5425], ["Si", 0.0001, 0.3338, 0.5426], ["C", 0.1667, 0.5, 0.5287], ["C", 0.3333, 0.8333, 0.5287], ["C", 0.1667, 1.0, 0.5287], ["C", 0.3333, 0.3333, 0.5287], ["C", 0.5, 0.6667, 0.5287], ["C", 0.5, 0.1667, 0.5287], ["C", 0.6667, 0.5, 0.5287], ["C", 0.8333, 0.8333, 0.5287], ["C", 0.6667, 1.0, 0.5287], ["C", 0.8333, 0.3333, 0.5287], ["C", 0.0, 0.6667, 0.5287], ["C", 0.0, 0.1667, 0.5287], ["Si", 0.1667, 0.5, 0.4875], ["Si", 0.3333, 0.8333, 0.4875], ["Si", 0.1667, 1.0, 0.4875], ["Si", 0.3333, 0.3333, 0.4875], ["Si", 0.5, 0.6667, 0.4875], ["Si", 0.5, 0.1667, 0.4875], ["Si", 0.6667, 0.5, 0.4875], ["Si", 0.8333, 0.8333, 0.4875], ["Si", 0.6667, 1.0, 0.4875], ["Si", 0.8333, 0.3333, 0.4875], ["Si", 0.0, 0.6667, 0.4875], ["Si", 0.0, 0.1667, 0.4875], ["C", 0.1667, 0.6667, 0.4737], ["C", 0.3333, 0.0, 0.4737], ["C", 0.1667, 0.1667, 0.4737], ["C", 0.3333, 0.5, 0.4737], ["C", 0.5, 0.8333, 0.4737], ["C", 0.5, 0.3333, 0.4737], ["C", 0.6667, 0.6667, 0.4737], ["C", 0.8333, 0.0, 0.4737], ["C", 0.6667, 0.1667, 0.4737], ["C", 0.8333, 0.5, 0.4737], ["C", 0.0, 0.8333, 0.4737], ["C", 0.0, 0.3333, 0.4737], ["Si", 0.1667, 0.6667, 0.4326], ["Si", 0.3333, 0.0, 0.4326], ["Si", 0.1667, 0.1667, 0.4326], ["Si", 0.3333, 0.5, 0.4326], ["Si", 0.5, 0.8333, 0.4326], ["Si", 0.5, 0.3333, 0.4326], ["Si", 0.6667, 0.6667, 0.4326], ["Si", 0.8333, 0.0, 0.4326], ["Si", 0.6667, 0.1667, 0.4326], ["Si", 0.8333, 0.5, 0.4326], ["Si", 0.0, 0.8333, 0.4326], ["Si", 0.0, 0.3333, 0.4326], ["C", 1.0, 0.5, 0.419], ["C", 0.1667, 0.8333, 0.419], ["C", 0.0, 0.0, 0.419], ["C", 0.1667, 0.3333, 0.419], ["C", 0.3333, 0.6667, 0.419], ["C", 0.3333, 0.1667, 0.419], ["C", 0.5, 0.5, 0.419], ["C", 0.6667, 0.8333, 0.419], ["C", 0.5, 1.0, 0.419], ["C", 0.6667, 0.3333, 0.419], ["C", 0.8333, 0.6667, 0.419], ["C", 0.8333, 0.1667, 0.419], ["Si", 1.0, 0.5, 0.3777], ["Si", 0.1667, 0.8333, 0.3777], ["Si", 0.0, 0.0, 0.3777], ["Si", 0.1667, 0.3333, 0.3777], ["Si", 0.3333, 0.6667, 0.3777], ["Si", 0.3333, 0.1667, 0.3777], ["Si", 0.5, 0.5, 0.3777], ["Si", 0.6667, 0.8333, 0.3777], ["Si", 0.5, 1.0, 0.3777], ["Si", 0.6667, 0.3333, 0.3777], ["Si", 0.8333, 0.6667, 0.3777], ["Si", 0.8333, 0.1667, 0.3777], ["C", 0.1667, 0.6667, 0.364], ["C", 0.3333, 0.0, 0.364], ["C", 0.1667, 0.1667, 0.364], ["C", 0.3333, 0.5, 0.364], ["C", 0.5, 0.8333, 0.364], ["C", 0.5, 0.3333, 0.364], ["C", 0.6667, 0.6667, 0.364], ["C", 0.8333, 0.0, 0.364], ["C", 0.6667, 0.1667, 0.364], ["C", 0.8333, 0.5, 0.364], ["C", 0.0, 0.8333, 0.364], ["C", 0.0, 0.3333, 0.364], ["H", 0.1667, 0.6667, 0.3407], ["H", 0.3333, 0.0, 0.3407], ["H", 0.1667, 0.1667, 0.3407], ["H", 0.3333, 0.5, 0.3407], ["H", 0.5, 0.8333, 0.3407], ["H", 0.5, 0.3333, 0.3407], ["H", 0.6667, 0.6667, 0.3407], ["H", 0.8333, 0.0, 0.3407], ["H", 0.6667, 0.1667, 0.3407], ["H", 0.8333, 0.5, 0.3407], ["H", 0.0, 0.8333, 0.3407], ["H", 0.0, 0.3333, 0.3407], ["Si", 0.9986, 0.502, 0.9982], ["Si", 0.1665, 0.8364, 0.0002], ["Si", 0.0006, 0.0023, 0.9995], ["Si", 0.1675, 0.3354, 0.9999], ["Si", 0.3328, 0.6684, 0.9994], ["Si", 0.3348, 0.1704, 0.9999], ["Si", 0.5033, 0.5059, 0.999], ["Si", 0.6691, 0.8365, 0.0003], ["Si", 0.4993, 0.0014, 0.0001], ["Si", 0.67, 0.3413, 0.9992], ["Si", 0.8359, 0.6726, 0.9997], ["Si", 0.8319, 0.1662, 0.9994], ["C", 0.1658, 0.6677, 0.0129], ["C", 0.3344, 0.003, 0.0137], ["C", 0.1676, 0.1694, 0.0134], ["C", 0.3339, 0.5023, 0.0131], ["C", 0.4999, 0.8351, 0.0134], ["C", 0.5018, 0.3376, 0.0131], ["C", 0.6684, 0.6698, 0.0137], ["C", 0.8348, 0.0028, 0.0139], ["C", 0.6664, 0.1701, 0.0128], ["C", 0.8354, 0.5044, 0.0133], ["C", 0.0014, 0.8373, 0.0139], ["C", 0.9998, 0.3353, 0.0125], ["Si", 0.1662, 0.6664, 0.0544], ["Si", 0.3336, 0.0005, 0.0549], ["Si", 0.1667, 0.1671, 0.0547], ["Si", 0.3335, 0.5004, 0.0546], ["Si", 0.4998, 0.8335, 0.0547], ["Si", 0.5005, 0.3343, 0.0545], ["Si", 0.6669, 0.667, 0.0547], ["Si", 0.8338, 0.0005, 0.0548], ["Si", 0.6665, 0.1673, 0.0545], ["Si", 0.8338, 0.5008, 0.0545], ["Si", 0.0001, 0.8339, 0.0548], ["Si", 0.9999, 0.3338, 0.0543], ["C", 0.1667, 0.5, 0.0685], ["C", 0.3333, 0.8333, 0.0685], ["C", 0.1667, 1.0, 0.0685], ["C", 0.3333, 0.3333, 0.0685], ["C", 0.5, 0.6667, 0.0685], ["C", 0.5, 0.1667, 0.0685], ["C", 0.6667, 0.5, 0.0685], ["C", 0.8333, 0.8333, 0.0685], ["C", 0.6667, 1.0, 0.0685], ["C", 0.8333, 0.3333, 0.0685], ["C", 0.0, 0.6667, 0.0685], ["C", 0.0, 0.1667, 0.0685], ["Si", 0.1667, 0.5, 0.1097], ["Si", 0.3333, 0.8333, 0.1097], ["Si", 0.1667, 1.0, 0.1097], ["Si", 0.3333, 0.3333, 0.1097], ["Si", 0.5, 0.6667, 0.1097], ["Si", 0.5, 0.1667, 0.1097], ["Si", 0.6667, 0.5, 0.1097], ["Si", 0.8333, 0.8333, 0.1097], ["Si", 0.6667, 1.0, 0.1097], ["Si", 0.8333, 0.3333, 0.1097], ["Si", 0.0, 0.6667, 0.1097], ["Si", 0.0, 0.1667, 0.1097], ["C", 0.1667, 0.6667, 0.1235], ["C", 0.3333, 0.0, 0.1235], ["C", 0.1667, 0.1667, 0.1235], ["C", 0.3333, 0.5, 0.1235], ["C", 0.5, 0.8333, 0.1235], ["C", 0.5, 0.3333, 0.1235], ["C", 0.6667, 0.6667, 0.1235], ["C", 0.8333, 0.0, 0.1235], ["C", 0.6667, 0.1667, 0.1235], ["C", 0.8333, 0.5, 0.1235], ["C", 0.0, 0.8333, 0.1235], ["C", 0.0, 0.3333, 0.1235], ["Si", 0.1667, 0.6667, 0.1646], ["Si", 0.3333, 0.0, 0.1646], ["Si", 0.1667, 0.1667, 0.1646], ["Si", 0.3333, 0.5, 0.1646], ["Si", 0.5, 0.8333, 0.1646], ["Si", 0.5, 0.3333, 0.1646], ["Si", 0.6667, 0.6667, 0.1646], ["Si", 0.8333, 0.0, 0.1646], ["Si", 0.6667, 0.1667, 0.1646], ["Si", 0.8333, 0.5, 0.1646], ["Si", 0.0, 0.8333, 0.1646], ["Si", 0.0, 0.3333, 0.1646], ["C", 1.0, 0.5, 0.1782], ["C", 0.1667, 0.8333, 0.1782], ["C", 0.0, 0.0, 0.1782], ["C", 0.1667, 0.3333, 0.1782], ["C", 0.3333, 0.6667, 0.1782], ["C", 0.3333, 0.1667, 0.1782], ["C", 0.5, 0.5, 0.1782], ["C", 0.6667, 0.8333, 0.1782], ["C", 0.5, 1.0, 0.1782], ["C", 0.6667, 0.3333, 0.1782], ["C", 0.8333, 0.6667, 0.1782], ["C", 0.8333, 0.1667, 0.1782], ["Si", 1.0, 0.5, 0.2195], ["Si", 0.1667, 0.8333, 0.2195], ["Si", 0.0, 0.0, 0.2195], ["Si", 0.1667, 0.3333, 0.2195], ["Si", 0.3333, 0.6667, 0.2195], ["Si", 0.3333, 0.1667, 0.2195], ["Si", 0.5, 0.5, 0.2195], ["Si", 0.6667, 0.8333, 0.2195], ["Si", 0.5, 1.0, 0.2195], ["Si", 0.6667, 0.3333, 0.2195], ["Si", 0.8333, 0.6667, 0.2195], ["Si", 0.8333, 0.1667, 0.2195], ["C", 0.1667, 0.6667, 0.2332], ["C", 0.3333, 0.0, 0.2332], ["C", 0.1667, 0.1667, 0.2332], ["C", 0.3333, 0.5, 0.2332], ["C", 0.5, 0.8333, 0.2332], ["C", 0.5, 0.3333, 0.2332], ["C", 0.6667, 0.6667, 0.2332], ["C", 0.8333, 0.0, 0.2332], ["C", 0.6667, 0.1667, 0.2332], ["C", 0.8333, 0.5, 0.2332], ["C", 0.0, 0.8333, 0.2332], ["C", 0.0, 0.3333, 0.2332], ["H", 0.1667, 0.6667, 0.2565], ["H", 0.3333, 0.0, 0.2565], ["H", 0.1667, 0.1667, 0.2565], ["H", 0.3333, 0.5, 0.2565], ["H", 0.5, 0.8333, 0.2565], ["H", 0.5, 0.3333, 0.2565], ["H", 0.6667, 0.6667, 0.2565], ["H", 0.8333, 0.0, 0.2565], ["H", 0.6667, 0.1667, 0.2565], ["H", 0.8333, 0.5, 0.2565], ["H", 0.0, 0.8333, 0.2565], ["H", 0.0, 0.3333, 0.2565], ["O", 0.0321, 0.2068, 0.6861], ["O", 0.5624, 0.5742, 0.7967], ["O", 0.3377, 0.1728, 0.964], ["Zn", 0.6697, 0.1837, 0.6551], ["O", 0.1596, 0.046, 0.9095], ["O", 0.9484, 0.689, 0.8473], ["Zn", 0.8639, 0.0428, 0.8339], ["Zn", 0.8371, 0.7312, 0.8801], ["O", 0.5067, 0.0106, 0.6331], ["Sc", 0.6639, 0.2772, 0.8807], ["Sc", 0.5233, 0.397, 0.8198], ["O", 0.3496, 0.352, 0.684], ["Sc", 0.9945, 0.3614, 0.8771], ["O", 0.8415, 0.0578, 0.7371], ["Zn", 0.4939, 0.8357, 0.6551], ["O", 0.0038, 0.5024, 0.6341], ["Zn", 0.4321, 0.4514, 0.7659], ["O", 0.8617, 0.4124, 0.9036], ["O", 0.4636, 0.7721, 0.8465], ["O", 0.0081, 0.0059, 0.9638], ["Sc", 0.1733, 0.3701, 0.716], ["O", 0.6733, 0.3529, 0.963], ["O", 0.6905, 0.3711, 0.8023], ["Sc", 0.1997, 0.2565, 0.828], ["O", 0.3592, 0.8547, 0.683], ["O", 0.6831, 0.5256, 0.6846], ["O", 0.9867, 0.7254, 0.9101], ["Zn", 0.3118, 0.8177, 0.9434], ["O", 0.4699, 0.2551, 0.9022], ["Zn", 0.8487, 0.5131, 0.6594], ["O", 0.1697, 0.8402, 0.9647], ["Zn", 0.922, 0.0956, 0.7744], ["O", 0.9859, 0.4926, 0.9621], ["O", 0.8205, 0.3157, 0.8491], ["O", 0.1734, 0.0159, 0.6839], ["Zn", 0.3361, 0.009, 0.6592], ["Zn", 0.5098, 0.4539, 0.8894], ["Zn", 0.012, 0.8533, 0.6575], ["O", 0.6356, 0.4405, 0.8575], ["O", 0.8659, 0.5744, 0.7449], ["Zn", 0.3278, 0.8892, 0.7683], ["Zn", 0.6368, 0.6914, 0.9368], ["O", 0.6731, 0.8451, 0.965], ["Sc", 0.8432, 0.5401, 0.9335], ["Sc", 0.0743, 0.905, 0.8313], ["O", 0.5076, 0.5145, 0.6332], ["O", 0.0112, 0.8845, 0.7377], ["O", 0.5048, 0.1768, 0.6839], ["Sc", 0.3712, 0.7169, 0.7159], ["O", 0.5138, 0.6863, 0.6843], ["Zn", 0.6619, 0.3482, 0.7067], ["O", 0.8286, 0.1777, 0.6328], ["Sc", 0.2001, 0.0832, 0.7692], ["O", 0.6573, 0.8347, 0.6327], ["Zn", 0.1745, 0.8792, 0.7138], ["Zn", 0.8586, 0.6927, 0.7121], ["O", 0.2007, 0.7375, 0.7386], ["Sc", 0.5123, 0.1917, 0.9406], ["Zn", 0.508, 0.5209, 0.7085], ["Zn", 0.4757, 0.635, 0.825], ["Zn", 0.8471, 0.2327, 0.7207], ["O", 0.1632, 0.5619, 0.8752], ["Sc", 0.327, 0.0603, 0.8796], ["O", 0.7733, 0.0841, 0.8017], ["Sc", 0.978, 0.0233, 0.7118], ["O", 0.6673, 0.3478, 0.6329], ["Zn", 0.4968, 0.0504, 0.7177], ["O", 0.3636, 0.5337, 0.7362], ["Sc", 0.6844, 0.7003, 0.6607], ["Zn", 0.1623, 0.1734, 0.6576], ["Zn", 0.0063, 0.739, 0.7659], ["Zn", 0.8226, 0.4932, 0.8361], ["Zn", 0.0296, 0.5579, 0.7222], ["O", 0.505, 0.5183, 0.9635], ["O", 0.3104, 0.8393, 0.9024], ["O", 0.0143, 0.0083, 0.6326], ["O", 0.824, 0.1578, 0.9638], ["Zn", 0.6678, 0.1844, 0.8191], ["O", 0.2293, 0.8786, 0.8511], ["O", 0.0089, 0.6699, 0.6869], ["O", 0.0227, 0.3882, 0.7366], ["O", 0.5323, 0.3874, 0.7359], ["Zn", 0.0424, 0.0979, 0.8843], ["O", 0.3294, 0.6662, 0.9634], ["Sc", 0.4021, 0.7082, 0.888], ["O", 0.6724, 0.2142, 0.7399], ["O", 0.7013, 0.5983, 0.909], ["Zn", 0.3321, 0.5086, 0.6578], ["O", 0.8528, 0.8376, 0.6859], ["O", 0.2037, 0.5375, 0.687], ["O", 0.5138, 0.1192, 0.853], ["O", 0.8183, 0.3267, 0.6837], ["O", 0.3728, 0.4337, 0.8413], ["O", 0.3323, 0.6705, 0.6325], ["O", 0.3294, 0.0464, 0.7395], ["O", 0.1645, 0.1893, 0.7361], ["Zn", 0.0387, 0.8718, 0.9396], ["Zn", 0.6982, 0.3933, 0.7614], ["Zn", 0.1689, 0.1697, 0.942], ["O", 0.0243, 0.2246, 0.8497], ["Zn", 0.4973, 0.3423, 0.6561], ["O", 0.0459, 0.0696, 0.8002], ["O", 0.1697, 0.8355, 0.6337], ["O", 0.5884, 0.8246, 0.9106], ["O", 0.8426, 0.6815, 0.9643], ["O", 0.4958, 0.9999, 0.9634], ["Zn", 0.6375, 0.028, 0.7672], ["Sc", 0.6626, 0.9952, 0.9362], ["Sc", 0.1136, 0.7124, 0.8792], ["O", 0.1682, 0.3348, 0.9631], ["Zn", 0.9872, 0.3214, 0.6583], ["O", 0.4809, 0.998, 0.7953], ["O", 0.3891, 0.5259, 0.9041], ["O", 0.5046, 0.895, 0.7383], ["O", 0.0101, 0.2356, 0.9088], ["O", 0.6247, 0.132, 0.9138], ["Zn", 0.334, 0.5019, 0.9435], ["O", 0.2147, 0.1094, 0.8504], ["O", 0.17, 0.3417, 0.633], ["Zn", 0.9742, 0.3227, 0.9421], ["O", 0.8375, 0.6756, 0.6332], ["Zn", 0.3444, 0.2069, 0.7136], ["Zn", 0.4213, 0.9212, 0.8342], ["Zn", 0.1713, 0.6739, 0.6609], ["O", 0.1456, 0.8799, 0.7907], ["O", 0.3385, 0.2699, 0.7915], ["O", 0.3365, 0.1736, 0.633], ["O", 0.9072, 0.9189, 0.8585]]}, "structure_after_r2scan": {"lattice_angstrom": [[9.228, 5.328, 0.0], [-9.228, 5.328, 0.0], [0.0, 0.0, 45.887]], "sites_fractional": [["Si", 0.0004, 0.4985, 0.598], ["Si", 0.1666, 0.8321, 0.5976], ["Si", 0.0011, 0.0006, 0.5976], ["Si", 0.1667, 0.3333, 0.5973], ["Si", 0.3321, 0.6657, 0.5968], ["Si", 0.3328, 0.1663, 0.5971], ["Si", 0.501, 0.5018, 0.5972], ["Si", 0.6661, 0.8344, 0.5974], ["Si", 0.5007, 0.0009, 0.597], ["Si", 0.6668, 0.3351, 0.5971], ["Si", 0.8346, 0.6675, 0.5971], ["Si", 0.8326, 0.1666, 0.5977], ["C", 0.1657, 0.6656, 0.5839], ["C", 0.3331, 0.9995, 0.584], ["C", 0.1672, 0.1674, 0.5836], ["C", 0.3338, 0.5001, 0.5837], ["C", 0.4993, 0.8336, 0.5837], ["C", 0.4998, 0.3341, 0.5838], ["C", 0.6677, 0.6679, 0.5838], ["C", 0.8334, 0.0003, 0.5842], ["C", 0.6664, 0.1678, 0.5837], ["C", 0.8345, 0.5004, 0.5841], ["C", 0.0008, 0.8334, 0.5838], ["C", 0.0001, 0.3329, 0.5839], ["Si", 0.1662, 0.6663, 0.5425], ["Si", 0.3331, 0.9997, 0.5425], ["Si", 0.1666, 0.1668, 0.5425], ["Si", 0.3333, 0.4998, 0.5424], ["Si", 0.4998, 0.8334, 0.5424], ["Si", 0.4998, 0.3334, 0.5425], ["Si", 0.6669, 0.667, 0.5425], ["Si", 0.8333, 1.0, 0.5427], ["Si", 0.6666, 0.1668, 0.5425], ["Si", 0.8337, 0.5, 0.5426], ["Si", 0.0001, 0.8332, 0.5425], ["Si", 0.9999, 0.3332, 0.5426], ["C", 0.1667, 0.5, 0.5287], ["C", 0.3333, 0.8333, 0.5287], ["C", 0.1667, 1.0, 0.5287], ["C", 0.3333, 0.3333, 0.5287], ["C", 0.5, 0.6667, 0.5287], ["C", 0.5, 0.1667, 0.5287], ["C", 0.6667, 0.5, 0.5287], ["C", 0.8333, 0.8333, 0.5287], ["C", 0.6667, 1.0, 0.5287], ["C", 0.8333, 0.3333, 0.5287], ["C", 0.0, 0.6667, 0.5287], ["C", 0.0, 0.1667, 0.5287], ["Si", 0.1667, 0.5, 0.4875], ["Si", 0.3333, 0.8333, 0.4875], ["Si", 0.1667, 1.0, 0.4875], ["Si", 0.3333, 0.3333, 0.4875], ["Si", 0.5, 0.6667, 0.4875], ["Si", 0.5, 0.1667, 0.4875], ["Si", 0.6667, 0.5, 0.4875], ["Si", 0.8333, 0.8333, 0.4875], ["Si", 0.6667, 1.0, 0.4875], ["Si", 0.8333, 0.3333, 0.4875], ["Si", 0.0, 0.6667, 0.4875], ["Si", 0.0, 0.1667, 0.4875], ["C", 0.1667, 0.6667, 0.4737], ["C", 0.3333, 0.0, 0.4737], ["C", 0.1667, 0.1667, 0.4737], ["C", 0.3333, 0.5, 0.4737], ["C", 0.5, 0.8333, 0.4737], ["C", 0.5, 0.3333, 0.4737], ["C", 0.6667, 0.6667, 0.4737], ["C", 0.8333, 0.0, 0.4737], ["C", 0.6667, 0.1667, 0.4737], ["C", 0.8333, 0.5, 0.4737], ["C", 0.0, 0.8333, 0.4737], ["C", 0.0, 0.3333, 0.4737], ["Si", 0.1667, 0.6667, 0.4326], ["Si", 0.3333, 0.0, 0.4326], ["Si", 0.1667, 0.1667, 0.4326], ["Si", 0.3333, 0.5, 0.4326], ["Si", 0.5, 0.8333, 0.4326], ["Si", 0.5, 0.3333, 0.4326], ["Si", 0.6667, 0.6667, 0.4326], ["Si", 0.8333, 0.0, 0.4326], ["Si", 0.6667, 0.1667, 0.4326], ["Si", 0.8333, 0.5, 0.4326], ["Si", 0.0, 0.8333, 0.4326], ["Si", 0.0, 0.3333, 0.4326], ["C", 1.0, 0.5, 0.419], ["C", 0.1667, 0.8333, 0.419], ["C", 0.0, 0.0, 0.419], ["C", 0.1667, 0.3333, 0.419], ["C", 0.3333, 0.6667, 0.419], ["C", 0.3333, 0.1667, 0.419], ["C", 0.5, 0.5, 0.419], ["C", 0.6667, 0.8333, 0.419], ["C", 0.5, 1.0, 0.419], ["C", 0.6667, 0.3333, 0.419], ["C", 0.8333, 0.6667, 0.419], ["C", 0.8333, 0.1667, 0.419], ["Si", 1.0, 0.5, 0.3777], ["Si", 0.1667, 0.8333, 0.3777], ["Si", 0.0, 0.0, 0.3777], ["Si", 0.1667, 0.3333, 0.3777], ["Si", 0.3333, 0.6667, 0.3777], ["Si", 0.3333, 0.1667, 0.3777], ["Si", 0.5, 0.5, 0.3777], ["Si", 0.6667, 0.8333, 0.3777], ["Si", 0.5, 1.0, 0.3777], ["Si", 0.6667, 0.3333, 0.3777], ["Si", 0.8333, 0.6667, 0.3777], ["Si", 0.8333, 0.1667, 0.3777], ["C", 0.1667, 0.6667, 0.364], ["C", 0.3333, 0.0, 0.364], ["C", 0.1667, 0.1667, 0.364], ["C", 0.3333, 0.5, 0.364], ["C", 0.5, 0.8333, 0.364], ["C", 0.5, 0.3333, 0.364], ["C", 0.6667, 0.6667, 0.364], ["C", 0.8333, 0.0, 0.364], ["C", 0.6667, 0.1667, 0.364], ["C", 0.8333, 0.5, 0.364], ["C", 0.0, 0.8333, 0.364], ["C", 0.0, 0.3333, 0.364], ["H", 0.1667, 0.6667, 0.3407], ["H", 0.3333, 0.0, 0.3407], ["H", 0.1667, 0.1667, 0.3407], ["H", 0.3333, 0.5, 0.3407], ["H", 0.5, 0.8333, 0.3407], ["H", 0.5, 0.3333, 0.3407], ["H", 0.6667, 0.6667, 0.3407], ["H", 0.8333, 0.0, 0.3407], ["H", 0.6667, 0.1667, 0.3407], ["H", 0.8333, 0.5, 0.3407], ["H", 0.0, 0.8333, 0.3407], ["H", 0.0, 0.3333, 0.3407], ["Si", 0.9977, 0.4981, 0.9986], ["Si", 0.1655, 0.8326, 0.0004], ["Si", 0.999, 0.9979, 0.9995], ["Si", 0.1656, 0.3313, 0.0], ["Si", 0.332, 0.6641, 0.9998], ["Si", 0.3326, 0.1666, 0.9998], ["Si", 0.5022, 0.5019, 0.9995], ["Si", 0.6678, 0.8319, 0.0007], ["Si", 0.4978, 0.9969, 0.0006], ["Si", 0.6677, 0.3361, 0.9994], ["Si", 0.8343, 0.6681, 0.9997], ["Si", 0.8302, 0.1619, 0.9997], ["C", 0.1652, 0.6646, 0.013], ["C", 0.333, 0.9998, 0.0136], ["C", 0.1658, 0.1657, 0.0133], ["C", 0.3327, 0.4984, 0.0132], ["C", 0.4989, 0.8314, 0.0136], ["C", 0.5002, 0.3336, 0.0131], ["C", 0.6675, 0.6661, 0.0139], ["C", 0.8337, 0.9991, 0.0139], ["C", 0.6651, 0.1663, 0.0129], ["C", 0.8337, 0.5004, 0.0132], ["C", 1.0, 0.8332, 0.0138], ["C", 0.9983, 0.3315, 0.0127], ["Si", 0.166, 0.6659, 0.0545], ["Si", 0.3333, 0.0001, 0.0548], ["Si", 0.1664, 0.1664, 0.0546], ["Si", 0.3332, 0.4996, 0.0546], ["Si", 0.4995, 0.8328, 0.0548], ["Si", 0.5001, 0.3335, 0.0545], ["Si", 0.6669, 0.6664, 0.0548], ["Si", 0.8337, 0.9999, 0.0548], ["Si", 0.6662, 0.1667, 0.0545], ["Si", 0.8334, 0.5001, 0.0545], ["Si", 0.9998, 0.8333, 0.0547], ["Si", 0.9996, 0.333, 0.0544], ["C", 0.1667, 0.5, 0.0685], ["C", 0.3333, 0.8333, 0.0685], ["C", 0.1667, 1.0, 0.0685], ["C", 0.3333, 0.3333, 0.0685], ["C", 0.5, 0.6667, 0.0685], ["C", 0.5, 0.1667, 0.0685], ["C", 0.6667, 0.5, 0.0685], ["C", 0.8333, 0.8333, 0.0685], ["C", 0.6667, 1.0, 0.0685], ["C", 0.8333, 0.3333, 0.0685], ["C", 0.0, 0.6667, 0.0685], ["C", 0.0, 0.1667, 0.0685], ["Si", 0.1667, 0.5, 0.1097], ["Si", 0.3333, 0.8333, 0.1097], ["Si", 0.1667, 1.0, 0.1097], ["Si", 0.3333, 0.3333, 0.1097], ["Si", 0.5, 0.6667, 0.1097], ["Si", 0.5, 0.1667, 0.1097], ["Si", 0.6667, 0.5, 0.1097], ["Si", 0.8333, 0.8333, 0.1097], ["Si", 0.6667, 1.0, 0.1097], ["Si", 0.8333, 0.3333, 0.1097], ["Si", 0.0, 0.6667, 0.1097], ["Si", 0.0, 0.1667, 0.1097], ["C", 0.1667, 0.6667, 0.1235], ["C", 0.3333, 0.0, 0.1235], ["C", 0.1667, 0.1667, 0.1235], ["C", 0.3333, 0.5, 0.1235], ["C", 0.5, 0.8333, 0.1235], ["C", 0.5, 0.3333, 0.1235], ["C", 0.6667, 0.6667, 0.1235], ["C", 0.8333, 0.0, 0.1235], ["C", 0.6667, 0.1667, 0.1235], ["C", 0.8333, 0.5, 0.1235], ["C", 0.0, 0.8333, 0.1235], ["C", 0.0, 0.3333, 0.1235], ["Si", 0.1667, 0.6667, 0.1646], ["Si", 0.3333, 0.0, 0.1646], ["Si", 0.1667, 0.1667, 0.1646], ["Si", 0.3333, 0.5, 0.1646], ["Si", 0.5, 0.8333, 0.1646], ["Si", 0.5, 0.3333, 0.1646], ["Si", 0.6667, 0.6667, 0.1646], ["Si", 0.8333, 0.0, 0.1646], ["Si", 0.6667, 0.1667, 0.1646], ["Si", 0.8333, 0.5, 0.1646], ["Si", 0.0, 0.8333, 0.1646], ["Si", 0.0, 0.3333, 0.1646], ["C", 1.0, 0.5, 0.1782], ["C", 0.1667, 0.8333, 0.1782], ["C", 0.0, 0.0, 0.1782], ["C", 0.1667, 0.3333, 0.1782], ["C", 0.3333, 0.6667, 0.1782], ["C", 0.3333, 0.1667, 0.1782], ["C", 0.5, 0.5, 0.1782], ["C", 0.6667, 0.8333, 0.1782], ["C", 0.5, 1.0, 0.1782], ["C", 0.6667, 0.3333, 0.1782], ["C", 0.8333, 0.6667, 0.1782], ["C", 0.8333, 0.1667, 0.1782], ["Si", 1.0, 0.5, 0.2195], ["Si", 0.1667, 0.8333, 0.2195], ["Si", 0.0, 0.0, 0.2195], ["Si", 0.1667, 0.3333, 0.2195], ["Si", 0.3333, 0.6667, 0.2195], ["Si", 0.3333, 0.1667, 0.2195], ["Si", 0.5, 0.5, 0.2195], ["Si", 0.6667, 0.8333, 0.2195], ["Si", 0.5, 1.0, 0.2195], ["Si", 0.6667, 0.3333, 0.2195], ["Si", 0.8333, 0.6667, 0.2195], ["Si", 0.8333, 0.1667, 0.2195], ["C", 0.1667, 0.6667, 0.2332], ["C", 0.3333, 0.0, 0.2332], ["C", 0.1667, 0.1667, 0.2332], ["C", 0.3333, 0.5, 0.2332], ["C", 0.5, 0.8333, 0.2332], ["C", 0.5, 0.3333, 0.2332], ["C", 0.6667, 0.6667, 0.2332], ["C", 0.8333, 0.0, 0.2332], ["C", 0.6667, 0.1667, 0.2332], ["C", 0.8333, 0.5, 0.2332], ["C", 0.0, 0.8333, 0.2332], ["C", 0.0, 0.3333, 0.2332], ["H", 0.1667, 0.6667, 0.2565], ["H", 0.3333, 0.0, 0.2565], ["H", 0.1667, 0.1667, 0.2565], ["H", 0.3333, 0.5, 0.2565], ["H", 0.5, 0.8333, 0.2565], ["H", 0.5, 0.3333, 0.2565], ["H", 0.6667, 0.6667, 0.2565], ["H", 0.8333, 0.0, 0.2565], ["H", 0.6667, 0.1667, 0.2565], ["H", 0.8333, 0.5, 0.2565], ["H", 0.0, 0.8333, 0.2565], ["H", 0.0, 0.3333, 0.2565], ["O", 0.0297, 0.1899, 0.6862], ["O", 0.5553, 0.5427, 0.7975], ["O", 0.3344, 0.1674, 0.9638], ["Zn", 0.6685, 0.1753, 0.655], ["O", 0.1581, 0.0289, 0.9095], ["O", 0.9458, 0.6603, 0.848], ["Zn", 0.8635, 0.0134, 0.8335], ["Zn", 0.832, 0.7034, 0.8802], ["O", 0.5037, 0.0026, 0.6335], ["Sc", 0.6617, 0.2554, 0.8814], ["Sc", 0.5175, 0.364, 0.8202], ["O", 0.3465, 0.3353, 0.684], ["Sc", 0.9942, 0.3369, 0.8785], ["O", 0.8393, 0.0349, 0.7366], ["Zn", 0.4903, 0.8265, 0.655], ["O", 0.0014, 0.4957, 0.6343], ["Zn", 0.4281, 0.4253, 0.7661], ["O", 0.8638, 0.3904, 0.9055], ["O", 0.4574, 0.7425, 0.8469], ["O", 0.005, 0.9973, 0.9637], ["Sc", 0.171, 0.3488, 0.716], ["O", 0.6689, 0.342, 0.963], ["O", 0.6877, 0.3426, 0.8025], ["Sc", 0.1938, 0.2262, 0.8278], ["O", 0.3526, 0.8377, 0.6835], ["O", 0.6792, 0.5112, 0.6846], ["O", 0.983, 0.7079, 0.9107], ["Zn", 0.3084, 0.8085, 0.9441], ["O", 0.4656, 0.2338, 0.9014], ["Zn", 0.8453, 0.5029, 0.6586], ["O", 0.1678, 0.8339, 0.9648], ["Zn", 0.9134, 0.0664, 0.774], ["O", 0.9842, 0.4868, 0.9625], ["O", 0.8205, 0.2924, 0.8502], ["O", 0.1709, 0.0006, 0.684], ["Zn", 0.3339, 0.9977, 0.6586], ["Zn", 0.5038, 0.4324, 0.8895], ["Zn", 0.0085, 0.8442, 0.6563], ["O", 0.6331, 0.4161, 0.8574], ["O", 0.8591, 0.5481, 0.7438], ["Zn", 0.3214, 0.862, 0.7681], ["Zn", 0.6381, 0.6792, 0.9372], ["O", 0.6708, 0.8353, 0.9654], ["Sc", 0.8395, 0.5244, 0.9348], ["Sc", 0.072, 0.8734, 0.8315], ["O", 0.5051, 0.5067, 0.6335], ["O", 0.0084, 0.8625, 0.7373], ["O", 0.5029, 0.1598, 0.6844], ["Sc", 0.3669, 0.6949, 0.716], ["O", 0.5083, 0.6691, 0.6846], ["Zn", 0.6604, 0.3331, 0.7066], ["O", 0.827, 0.1712, 0.6332], ["Sc", 0.193, 0.0557, 0.7686], ["O", 0.6549, 0.8274, 0.6333], ["Zn", 0.172, 0.8547, 0.7123], ["Zn", 0.8553, 0.6744, 0.7119], ["O", 0.1927, 0.7104, 0.7388], ["Sc", 0.5065, 0.1784, 0.9412], ["Zn", 0.5051, 0.5007, 0.7087], ["Zn", 0.4679, 0.6011, 0.8264], ["Zn", 0.8427, 0.2107, 0.7216], ["O", 0.161, 0.5378, 0.8776], ["Sc", 0.3234, 0.035, 0.88], ["O", 0.7679, 0.0558, 0.8022], ["Sc", 0.9777, 0.0043, 0.7111], ["O", 0.666, 0.3407, 0.6334], ["Zn", 0.4953, 0.0308, 0.7181], ["O", 0.362, 0.5125, 0.7365], ["Sc", 0.6798, 0.6889, 0.6603], ["Zn", 0.1616, 0.1642, 0.6569], ["Zn", 0.0082, 0.7127, 0.7639], ["Zn", 0.8196, 0.4672, 0.8359], ["Zn", 0.0227, 0.5303, 0.7202], ["O", 0.5049, 0.5116, 0.9639], ["O", 0.3082, 0.8227, 0.9028], ["O", 0.0109, 0.0017, 0.6328], ["O", 0.8204, 0.1505, 0.964], ["Zn", 0.6693, 0.1588, 0.8204], ["O", 0.2258, 0.8497, 0.8517], ["O", 0.008, 0.6541, 0.687], ["O", 0.0205, 0.3659, 0.7371], ["O", 0.5292, 0.364, 0.7358], ["Zn", 0.0366, 0.0714, 0.8845], ["O", 0.3291, 0.6591, 0.9637], ["Sc", 0.4025, 0.691, 0.8891], ["O", 0.6682, 0.1889, 0.7407], ["O", 0.6952, 0.5764, 0.9092], ["Zn", 0.3302, 0.4986, 0.6576], ["O", 0.8499, 0.8208, 0.6858], ["O", 0.1975, 0.5195, 0.6875], ["O", 0.5144, 0.0933, 0.8533], ["O", 0.8179, 0.3146, 0.6847], ["O", 0.3682, 0.4009, 0.8426], ["O", 0.3291, 0.6622, 0.6329], ["O", 0.3239, 0.0207, 0.7391], ["O", 0.1632, 0.1678, 0.7358], ["Zn", 0.0325, 0.8587, 0.9399], ["Zn", 0.6945, 0.3677, 0.7616], ["Zn", 0.1582, 0.1607, 0.9411], ["O", 0.0206, 0.1943, 0.8511], ["Zn", 0.4951, 0.3333, 0.6555], ["O", 0.0392, 0.045, 0.7997], ["O", 0.1678, 0.8288, 0.6339], ["O", 0.5902, 0.8114, 0.9109], ["O", 0.8393, 0.6723, 0.9641], ["O", 0.4942, 0.9922, 0.9638], ["Zn", 0.6288, 0.9992, 0.7683], ["Sc", 0.6617, 0.9831, 0.9372], ["Sc", 0.109, 0.687, 0.8808], ["O", 0.1641, 0.329, 0.9633], ["Zn", 0.9863, 0.3094, 0.6586], ["O", 0.4712, 0.9649, 0.7956], ["O", 0.3879, 0.5094, 0.9049], ["O", 0.5011, 0.8718, 0.7383], ["O", 0.012, 0.2134, 0.9108], ["O", 0.6185, 0.1148, 0.9143], ["Zn", 0.3331, 0.4927, 0.9445], ["O", 0.2144, 0.0801, 0.849], ["O", 0.1679, 0.3351, 0.6334], ["Zn", 0.9693, 0.3142, 0.9421], ["O", 0.8353, 0.6683, 0.6334], ["Zn", 0.3392, 0.1823, 0.7125], ["Zn", 0.4177, 0.8937, 0.8347], ["Zn", 0.1678, 0.6605, 0.6601], ["O", 0.14, 0.8526, 0.7903], ["O", 0.332, 0.242, 0.7913], ["O", 0.3345, 0.1659, 0.6332], ["O", 0.9057, 0.8917, 0.8586]]}, "definitions": "The barrier for holes is the channel's valence edge less the insulator's, and that for electrons is the insulator's conduction edge less the channel's. By our own rule, the glass's valence edge passes over one filled level for every 20 anions, which in oxides usually puts it 0.2 to 0.7 eV under the highest, and with nitrogen can put it further. Its conduction edge passes over up to as many empty levels that are spread over fewer than ten atoms.", "run_times": ["r²SCAN and HSE06 on the channel's crystal (8 atoms): 8 s on 16 vCPUs (Intel Xeon).", "melt, quench and vibrations of the glass with PET-MAD, 6 runs (129 atoms): 2,349 to 2,525 s each on 4 vCPUs (AMD EPYC).", "r²SCAN relaxation of the glass in the DFT code, 6 runs (129 atoms): 140 to 908 s each on 16 vCPUs (AMD EPYC, Intel Xeon).", "levels of the glass in the DFT code, once with HSE06 and twice with dielectric-dependent PBE0, 6 runs (129 atoms): 448 to 1,075 s each on 16 vCPUs (AMD EPYC, Intel Xeon).", "melt and quench of the insulator on the channel with PET-MAD, 10 runs (296 atoms): 788 to 2,627 s each on 16 vCPUs (AMD EPYC, Intel Xeon).", "r²SCAN relaxation of the stack in the DFT code, 10 runs (392 atoms): 225 to 623 s each on 16 vCPUs (AMD EPYC, Intel Xeon)."]}